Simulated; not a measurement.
{"formula": "Ge3N4", "space_group": "Fd-3m", "property": "the elastic constants, and the bulk, shear and Young's moduli", "method": {"name": "small strains, starting from the crystal as relaxed in revPBE+D3", "program": "our DFT code", "run_in": "revPBE+D3", "as_run": ["Our DFT code strained the relaxed crystal, in revPBE+D3."], "in_general": "The cell is strained slightly along each independent direction, its atoms are relaxed, and the elastic constants are read from the stresses, in the ground state's own method and magnetic order. The moduli are Hill's means for a dense polycrystal at 0 K. They say how a perfect crystal gives at first, and nothing of when it yields or breaks. Our DFT code, VASP or ABINIT gives the forces and stresses, and our own scripts fit the constants to them. Outside our DFT code they also relax the atoms, and they correct VASP's stress for its cutoff."}, "notes": ["Our DFT code strained the relaxed crystal, in revPBE+D3."], "structure": {"origin_choice": 2, "cell": {"a": 8.238}, "sites": [["Ge", "8a", 0.125, 0.125, 0.125], ["Ge", "16d", 0.5, 0.5, 0.5], ["N", "32e", 0.2579, 0.2579, 0.2579]], "relaxed_in": "revPBE+D3", "starting_structure": "a calculated one from the Materials Project"}, "values": {"bulk_modulus_in_GPa": 228, "shear_modulus_in_GPa": 166, "Young's_modulus_in_GPa": 401}, "notes_on_the_results": {"notes": ["Elastic constants in GPa (atoms relaxed under strains of about 1%): C₁₁ = 370, C₁₂ = 156, C₄₄ = 223.", "A polycrystal, by Hill's mean: bulk modulus 228 GPa, shear modulus 166 GPa, Young's modulus 401 GPa, Poisson's ratio 0.21."]}, "run_times": {"this_calculation": ["Our DFT code, revPBE+D3 relaxation in a fixed cell for the elastic constants, 2 runs (14 atoms, 5×5×5 k-mesh): 17 s (4 steps) and 21 s (5 steps) on 4 vCPUs (AMD EPYC)."]}}